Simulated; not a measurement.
{"material": "NiGe on diamond(110)", "family": "contacts to diamond", "design": {"semiconductor": "diamond", "face": "(110)", "contact": "NiGe", "termination": null}, "name": "NiGe on diamond(110)", "semiconductor": "diamond", "semiconductor_face": "(110)", "contact": "NiGe", "contact_structure": "MnP type", "contact_space_group": "Pnma", "spin": "none, so any magnetic order is left out", "terminating_element": null, "segregated_element": null, "method": "Periodic cells of alternating semiconductor and contact, each with two interfaces and its own orientation of the contact, which takes the strain. The learned potential PET-MAD chose each cell's endings and arrangement. Our DFT code then relaxed all but the semiconductor's middle in r²SCAN (PAW, 480 eV). A barrier joins r²SCAN's Fermi level to the bulk's HSE06 band edges through the electrostatic potential in that middle, with spin–orbit coupling in the valence edge. It and the interface energy are means of the cell's two interfaces. The interface energy is against the bulk semiconductor and the strained contact, whose strain energy is the learned potential's, at the chemical potentials given, and against the pure element for any added atoms. A relaxation has settled once its forces are under 0.12 eV/Å and the next step promises under 0.03 eV, or once they are under 0.35 eV/Å and two steps have gained under 0.03 eV.", "check_against_measurements": {"summary": "This method failed its comparison with measurements on such contacts. Against published hole barriers of 38 contacts on bare or terminated diamond, it was 0.62 eV off (root mean square), and 0.31 eV too high on average. The difference between two contacts or terminations was 0.66 eV off, which ties with the 0.67 eV of predicting none. Compounds and interface energies are unchecked. That comparison came before terminated faces were made to keep their order, and a rerun of most of those cases was no better. The calculated gap is 5.30 eV, against a measured 5.47 (as quoted by Baumann and Nemanich, Journal of Applied Physics 83, 2072, 1998). So these values are this method's, and aren't known to be a real contact's.", "properties": {}}, "notes": ["every interface is clean and at 0 K; the search lets the outer 3 to 4 Å of each crystal mix, which for a reactive metal can take up most or all of the contact, as that may be only 11 Å thick", "the search is short and can miss the lowest arrangement, and the barriers have no image lowering or band bending", "the k-mesh is shifted to leave out the zone's centre, so states at a band's very edge aren't sampled; a negative barrier means that the Fermi level lies in the band, and its size is rough", "VASP supplied the band edges' small steps from the k-mesh to the true extrema, and the spin–orbit shift"], "electron_barrier_eV": 4.44, "hole_barrier_eV": 0.85, "hse06_band_gap_eV": 5.3, "interface_energy_J_per_m2": 3.94, "values_are": "means over the cells", "cells_without_a_result": 0, "barrier_standard_error_eV": 0.11, "barrier_standard_error_is": "from these cells' scatter", "chemical_potentials_against_the_elements_eV": {"C": 0.0, "Ni": -0.26, "Ge": -0.26}, "cells": [{"contact_face": "(011)", "contact_strains_percent": [5.5, -5.2], "area_angstrom2": 35.9, "formula": "C120Ge20Ni16", "electron_barrier_eV": 4.55, "hole_barrier_eV": 0.75, "interface_energy_J_per_m2": 3.83, "k_mesh": [6, 4, 1], "largest_force_eV_per_angstrom": 0.323, "relaxation_settled": true, "thickest_mixed_layer_angstrom": 0.0, "contact_atoms": 36, "contact_atoms_over_3.6_angstrom_from_the_semiconductors": 20, "structure_from_the_learned_potential": {"lattice_angstrom": [[5.035, 0.0, 0.0], [0.0, 7.121, 0.0], [0.0, 1.705, 33.355]], "species": ["Ge", "Ge", "Ni", "Ni", "Ni", "Ni", "Ge", "Ge", "Ge", "Ge", "C", "C", "C", "C", "C", "C", "C", "C", "C", "C", "C", "C", "C", "C", "C", "C", "C", "C", "C", "C", "C", "C", "C", "C", "C", "C", "C", "C", "C", "C", "C", "C", "C", "C", "C", "C", "C", "C", "C", "C", "C", "C", "C", "C", "C", "C", "C", "C", "C", "C", "C", "C", "C", "C", "C", "C", "C", "C", "C", "C", "C", "C", "C", "C", "C", "C", "C", "C", "C", "C", "C", "C", "C", "C", "C", "C", "C", "C", "C", "C", "C", "C", "C", "C", "C", "C", "C", "C", "C", "C", "C", "C", "C", "C", "C", "C", "C", "C", "C", "C", "C", "C", "C", "C", "C", "C", "C", "C", "C", "C", "C", "C", "C", "C", "C", "C", "C", "C", "C", "C", "Ge", "Ge", "Ge", "Ge", "Ni", "Ni", "Ni", "Ni", "Ge", "Ge", "Ge", "Ge", "Ni", "Ni", "Ni", "Ni", "Ge", "Ge", "Ge", "Ge", "Ni", "Ni", "Ni", "Ni", "Ge", "Ge"], "cartesian_positions_angstrom": [[1.378, 1.062, -12.488], [1.135, 4.623, -12.488], [2.538, 2.925, -11.5], [5.009, 6.487, -11.504], [0.018, 2.784, -11.437], [2.494, 6.344, -11.433], [3.743, 1.127, -10.4], [3.808, 4.688, -10.401], [1.264, 2.462, -9.484], [1.248, 6.024, -9.483], [3.769, 0.779, -8.299], [3.783, 4.338, -8.298], [2.475, 3.575, -8.161], [0.044, 0.018, -8.162], [0.05, 3.575, -8.154], [2.47, 0.013, -8.149], [1.261, 4.486, -8.116], [1.261, 0.927, -8.115], [3.778, 1.782, -6.991], [3.778, 5.341, -6.99], [0.005, 6.233, -6.927], [2.516, 2.669, -6.928], [0.005, 2.672, -6.925], [2.514, 6.228, -6.923], [1.261, 5.355, -6.882], [1.259, 1.797, -6.881], [3.776, 0.896, -5.688], [3.778, 4.454, -5.688], [2.524, 3.563, -5.665], [5.028, 7.128, -5.664], [5.029, 3.563, -5.66], [2.528, 0.001, -5.661], [1.258, 4.456, -5.647], [1.263, 0.893, -5.649], [3.777, 1.786, -4.413], [3.778, 5.346, -4.414], [2.522, 2.674, -4.407], [2.521, 6.233, -4.406], [5.033, 2.673, -4.408], [5.032, 6.236, -4.41], [1.26, 1.784, -4.397], [1.257, 5.345, -4.395], [0.0, 0.0, -3.147], [3.777, 4.451, -3.147], [0.0, 3.561, -3.147], [3.777, 0.89, -3.147], [2.518, 0.0, -3.147], [1.259, 4.451, -3.147], [2.518, 3.561, -3.147], [1.259, 0.89, -3.147], [1.259, 1.78, -1.888], [0.0, 6.231, -1.888], [1.259, 5.341, -1.888], [0.0, 2.67, -1.888], [3.777, 1.78, -1.888], [2.518, 6.231, -1.888], [3.777, 5.341, -1.888], [2.518, 2.67, -1.888], [2.518, 3.561, -0.629], [1.259, 0.89, -0.629], [2.518, 0.0, -0.629], [1.259, 4.451, -0.629], [0.0, 3.561, -0.629], [3.777, 0.89, -0.629], [0.0, 0.0, -0.629], [3.777, 4.451, -0.629], [3.777, 5.341, 0.629], [2.518, 2.67, 0.629], [3.777, 1.78, 0.629], [2.518, 6.231, 0.629], [1.259, 5.341, 0.629], [0.0, 2.67, 0.629], [1.259, 1.78, 0.629], [0.0, 6.231, 0.629], [0.0, 0.0, 1.888], [3.777, 4.451, 1.888], [0.0, 3.561, 1.888], [3.777, 0.89, 1.888], [2.518, 0.0, 1.888], [1.259, 4.451, 1.888], [2.518, 3.561, 1.888], [1.259, 0.89, 1.888], [1.259, 1.78, 3.147], [0.0, 6.231, 3.147], [1.259, 5.341, 3.147], [0.0, 2.67, 3.147], [3.777, 1.78, 3.147], [2.518, 6.231, 3.147], [3.777, 5.341, 3.147], [2.518, 2.67, 3.147], [0.003, -0.002, 4.406], [3.78, 0.89, 4.402], [0.003, 3.557, 4.411], [2.519, 0.001, 4.408], [2.519, 3.558, 4.407], [3.779, 4.45, 4.404], [1.261, 4.449, 4.409], [1.259, 0.888, 4.407], [3.779, 1.772, 5.659], [0.003, 6.231, 5.661], [2.519, 2.668, 5.664], [2.516, 6.23, 5.665], [3.779, 5.336, 5.66], [0.006, 2.665, 5.666], [1.258, 5.339, 5.675], [1.264, 1.776, 5.675], [3.779, 0.886, 6.91], [3.776, 4.447, 6.91], [2.512, 3.557, 6.919], [0.008, 7.116, 6.92], [0.008, 3.558, 6.92], [2.516, 7.116, 6.925], [1.26, 4.449, 6.948], [1.262, 0.884, 6.949], [3.773, 1.798, 8.136], [3.779, 5.352, 8.141], [5.034, 6.225, 8.187], [5.03, 2.67, 8.19], [2.524, 2.677, 8.191], [2.526, 6.228, 8.193], [1.264, 5.339, 8.251], [1.261, 1.785, 8.246], [3.77, 0.931, 9.372], [3.788, 4.488, 9.378], [5.0, 3.577, 9.42], [4.985, 0.016, 9.414], [2.574, 3.576, 9.424], [2.559, 0.02, 9.418], [1.254, 0.783, 9.554], [1.269, 4.34, 9.56], [3.768, 2.464, 10.741], [3.788, 6.028, 10.739], [1.234, 1.116, 11.659], [1.288, 4.676, 11.661], [5.026, 2.887, 12.686], [2.526, 6.448, 12.686], [2.504, 2.793, 12.758], [0.012, 6.353, 12.759], [3.864, 1.051, 13.746], [3.684, 4.611, 13.745], [1.098, 2.863, 14.768], [1.417, 6.424, 14.768], [5.016, 4.812, 15.715], [2.533, 1.25, 15.72], [0.021, 0.926, 15.878], [2.493, 4.486, 15.881], [3.97, 2.872, 16.773], [3.58, 6.431, 16.773], [1.066, 4.602, 17.842], [1.444, 1.041, 17.843], [5.007, 6.548, 18.732], [2.54, 2.986, 18.73], [0.015, 2.666, 18.904], [2.497, 6.225, 18.903], [3.933, 4.605, 19.844], [3.611, 1.043, 19.844]]}, "structure_relaxed_in_r2scan": {"lattice_angstrom": [[5.035, 0.0, 0.0], [0.0, 7.121, 0.0], [-0.0, 1.779, 33.363]], "species": ["Ge", "Ge", "Ni", "Ni", "Ni", "Ni", "Ge", "Ge", "Ge", "Ge", "C", "C", "C", "C", "C", "C", "C", "C", "C", "C", "C", "C", "C", "C", "C", "C", "C", "C", "C", "C", "C", "C", "C", "C", "C", "C", "C", "C", "C", "C", "C", "C", "C", "C", "C", "C", "C", "C", "C", "C", "C", "C", "C", "C", "C", "C", "C", "C", "C", "C", "C", "C", "C", "C", "C", "C", "C", "C", "C", "C", "C", "C", "C", "C", "C", "C", "C", "C", "C", "C", "C", "C", "C", "C", "C", "C", "C", "C", "C", "C", "C", "C", "C", "C", "C", "C", "C", "C", "C", "C", "C", "C", "C", "C", "C", "C", "C", "C", "C", "C", "C", "C", "C", "C", "C", "C", "C", "C", "C", "C", "C", "C", "C", "C", "C", "C", "C", "C", "C", "C", "Ge", "Ge", "Ge", "Ge", "Ni", "Ni", "Ni", "Ni", "Ge", "Ge", "Ge", "Ge", "Ni", "Ni", "Ni", "Ni", "Ge", "Ge", "Ge", "Ge", "Ni", "Ni", "Ni", "Ni", "Ge", "Ge"], "cartesian_positions_angstrom": [[1.391, 1.048, -12.476], [1.122, 4.608, -12.476], [2.538, 2.905, -11.456], [5.01, 6.466, -11.457], [0.014, 2.77, -11.411], [2.498, 6.33, -11.411], [3.745, 1.12, -10.345], [3.802, 4.681, -10.345], [1.256, 2.451, -9.445], [1.256, 6.01, -9.445], [3.768, 0.775, -8.276], [3.784, 4.338, -8.275], [2.47, 3.58, -8.164], [0.047, 0.019, -8.162], [0.054, 3.573, -8.153], [2.46, 0.012, -8.157], [1.259, 4.492, -8.103], [1.256, 0.933, -8.103], [3.778, 1.781, -6.989], [3.779, 5.345, -6.988], [0.003, 6.228, -6.929], [2.515, 2.664, -6.93], [0.004, 2.665, -6.925], [2.512, 6.225, -6.926], [1.256, 5.357, -6.876], [1.258, 1.797, -6.876], [3.775, 0.892, -5.689], [3.774, 4.451, -5.692], [2.522, 3.564, -5.67], [5.03, 7.127, -5.67], [5.029, 3.564, -5.666], [2.524, 0.002, -5.665], [1.259, 4.449, -5.651], [1.261, 0.888, -5.652], [3.777, 1.78, -4.412], [3.777, 5.339, -4.415], [2.519, 2.668, -4.411], [2.52, 6.229, -4.408], [5.034, 2.67, -4.407], [5.032, 6.232, -4.409], [1.258, 1.774, -4.402], [1.258, 5.337, -4.402], [0.0, 0.0, -3.147], [3.777, 4.451, -3.147], [0.0, 3.561, -3.147], [3.777, 0.89, -3.147], [2.518, 0.0, -3.147], [1.259, 4.451, -3.147], [2.518, 3.561, -3.147], [1.259, 0.89, -3.147], [1.259, 1.78, -1.888], [0.0, 6.231, -1.888], [1.259, 5.341, -1.888], [0.0, 2.67, -1.888], [3.777, 1.78, -1.888], [2.518, 6.231, -1.888], [3.777, 5.341, -1.888], [2.518, 2.67, -1.888], [2.518, 3.561, -0.629], [1.259, 0.89, -0.629], [2.518, 0.0, -0.629], [1.259, 4.451, -0.629], [0.0, 3.561, -0.629], [3.777, 0.89, -0.629], [0.0, 0.0, -0.629], [3.777, 4.451, -0.629], [3.777, 5.341, 0.629], [2.518, 2.67, 0.629], [3.777, 1.78, 0.629], [2.518, 6.231, 0.629], [1.259, 5.341, 0.629], [0.0, 2.67, 0.629], [1.259, 1.78, 0.629], [0.0, 6.231, 0.629], [0.0, 0.0, 1.888], [3.777, 4.451, 1.888], [0.0, 3.561, 1.888], [3.777, 0.89, 1.888], [2.518, 0.0, 1.888], [1.259, 4.451, 1.888], [2.518, 3.561, 1.888], [1.259, 0.89, 1.888], [1.259, 1.78, 3.147], [0.0, 6.231, 3.147], [1.259, 5.341, 3.147], [0.0, 2.67, 3.147], [3.777, 1.78, 3.147], [2.518, 6.231, 3.147], [3.777, 5.341, 3.147], [2.518, 2.67, 3.147], [-0.001, -0.001, 4.406], [3.777, 0.892, 4.403], [0.0, 3.563, 4.404], [2.518, 0.002, 4.403], [2.521, 3.564, 4.404], [3.778, 4.456, 4.405], [1.26, 4.45, 4.411], [1.257, 0.887, 4.411], [3.774, 1.777, 5.659], [0.004, 6.227, 5.662], [2.514, 2.669, 5.661], [2.514, 6.232, 5.66], [3.775, 5.342, 5.66], [0.002, 2.667, 5.66], [1.261, 5.342, 5.676], [1.259, 1.78, 5.675], [3.779, 0.884, 6.909], [3.776, 4.447, 6.906], [2.512, 3.562, 6.919], [0.005, 7.118, 6.919], [0.003, 3.558, 6.92], [2.514, 7.121, 6.919], [1.256, 4.444, 6.945], [1.258, 0.882, 6.945], [3.777, 1.8, 8.129], [3.776, 5.36, 8.128], [5.032, 6.227, 8.183], [5.033, 2.669, 8.186], [2.523, 2.67, 8.184], [2.52, 6.229, 8.183], [1.259, 5.34, 8.243], [1.26, 1.783, 8.237], [3.775, 0.939, 9.36], [3.777, 4.504, 9.362], [4.982, 3.586, 9.413], [4.98, 0.018, 9.412], [2.572, 3.585, 9.412], [2.564, 0.025, 9.412], [1.251, 0.783, 9.533], [1.26, 4.34, 9.538], [3.773, 2.458, 10.705], [3.774, 6.02, 10.706], [1.233, 1.124, 11.607], [1.281, 4.685, 11.608], [5.025, 2.893, 12.662], [2.523, 6.454, 12.663], [2.5, 2.799, 12.717], [0.012, 6.36, 12.718], [3.87, 1.061, 13.735], [3.678, 4.621, 13.735], [1.092, 2.873, 14.751], [1.42, 6.434, 14.752], [5.015, 4.818, 15.711], [2.532, 1.258, 15.711], [0.02, 0.934, 15.876], [2.492, 4.495, 15.876], [3.974, 2.878, 16.778], [3.574, 6.438, 16.778], [1.063, 4.648, 17.849], [1.448, 1.087, 17.849], [5.01, 6.591, 18.742], [2.536, 3.03, 18.741], [0.012, 2.716, 18.927], [2.499, 6.276, 18.926], [3.932, 4.653, 19.869], [3.614, 1.092, 19.869]]}}, {"contact_face": "(001)", "contact_strains_percent": [3.2, -5.2], "area_angstrom2": 35.9, "formula": "C104Ge24Ni20", "electron_barrier_eV": 4.56, "hole_barrier_eV": 0.73, "interface_energy_J_per_m2": 3.91, "k_mesh": [6, 6, 1], "largest_force_eV_per_angstrom": 0.265, "relaxation_settled": true, "thickest_mixed_layer_angstrom": 0.0, "contact_atoms": 44, "contact_atoms_over_3.6_angstrom_from_the_semiconductors": 28, "structure_from_the_learned_potential": {"lattice_angstrom": [[5.035, 3.561, 0.0], [-5.035, 3.561, 0.0], [0.0, -3.564, 33.832]], "species": ["Ge", "Ge", "Ni", "Ni", "Ni", "Ni", "Ge", "Ge", "Ge", "Ge", "C", "C", "C", "C", "C", "C", "C", "C", "C", "C", "C", "C", "C", "C", "C", "C", "C", "C", "C", "C", "C", "C", "C", "C", "C", "C", "C", "C", "C", "C", "C", "C", "C", "C", "C", "C", "C", "C", "C", "C", "C", "C", "C", "C", "C", "C", "C", "C", "C", "C", "C", "C", "C", "C", "C", "C", "C", "C", "C", "C", "C", "C", "C", "C", "C", "C", "C", "C", "C", "C", "C", "C", "C", "C", "C", "C", "C", "C", "C", "C", "C", "C", "C", "C", "C", "C", "C", "C", "C", "C", "C", "C", "C", "C", "C", "C", "C", "C", "C", "C", "C", "C", "C", "C", "Ge", "Ge", "Ge", "Ge", "Ni", "Ni", "Ni", "Ni", "Ge", "Ge", "Ge", "Ge", "Ni", "Ni", "Ni", "Ni", "Ge", "Ge", "Ge", "Ge", "Ni", "Ni", "Ni", "Ni", "Ge", "Ge", "Ge", "Ge", "Ni", "Ni", "Ni", "Ni", "Ge", "Ge"], "cartesian_positions_angstrom": [[-0.121, 6.39, -11.232], [-0.121, 2.829, -11.232], [1.26, 4.615, -10.267], [1.26, 1.055, -10.267], [-1.265, 1.06, -10.144], [-1.265, 4.621, -10.144], [-2.532, 2.89, -9.14], [2.504, 2.89, -9.139], [0.02, 4.231, -8.225], [0.019, 0.672, -8.224], [-2.522, 2.551, -7.036], [2.519, 2.545, -7.036], [-1.208, 5.354, -6.894], [1.212, 1.785, -6.899], [1.216, 5.338, -6.9], [-1.219, 1.791, -6.901], [-0.004, 2.693, -6.859], [0.007, 6.256, -6.859], [-2.518, 3.551, -5.725], [2.522, 3.551, -5.731], [3.782, 4.44, -5.674], [-1.256, 4.438, -5.667], [-3.78, 4.438, -5.667], [1.259, 4.436, -5.665], [0.001, 3.567, -5.627], [-0.0, 0.004, -5.624], [2.519, 2.668, -4.421], [-2.512, 2.665, -4.42], [-1.261, 1.774, -4.405], [1.266, 1.778, -4.405], [1.27, 5.338, -4.404], [-1.263, 5.341, -4.404], [0.001, 2.668, -4.389], [0.004, 6.227, -4.386], [-2.518, 3.561, -3.147], [1.259, 4.451, -3.147], [0.0, 0.0, -3.147], [-1.259, 4.451, -3.147], [0.0, 3.561, -3.147], [-1.259, 0.89, -3.147], [2.518, 3.561, -3.147], [1.259, 0.89, -3.147], [-1.259, 5.341, -1.888], [-2.518, 2.67, -1.888], [1.259, 1.78, -1.888], [0.0, 6.231, -1.888], [1.259, 5.341, -1.888], [0.0, 2.67, -1.888], [-1.259, 1.78, -1.888], [2.518, 2.67, -1.888], [0.0, 0.0, -0.629], [-1.259, 4.451, -0.629], [2.518, 3.561, -0.629], [1.259, 0.89, -0.629], [-2.518, 3.561, -0.629], [1.259, 4.451, -0.629], [0.0, 3.561, -0.629], [-1.259, 0.89, -0.629], [1.259, 1.78, 0.629], [0.0, 6.231, 0.629], [-1.259, 1.78, 0.629], [2.518, 2.67, 0.629], [-1.259, 5.341, 0.629], [-2.518, 2.67, 0.629], [1.259, 5.341, 0.629], [0.0, 2.67, 0.629], [2.518, 3.561, 1.888], [1.259, 0.89, 1.888], [0.0, 3.561, 1.888], [-1.259, 0.89, 1.888], [0.0, 0.0, 1.888], [-1.259, 4.451, 1.888], [-2.518, 3.561, 1.888], [1.259, 4.451, 1.888], [-1.259, 1.78, 3.147], [2.518, 2.67, 3.147], [1.259, 5.341, 3.147], [0.0, 2.67, 3.147], [1.259, 1.78, 3.147], [0.0, 6.231, 3.147], [-1.259, 5.341, 3.147], [-2.518, 2.67, 3.147], [2.516, 3.558, 4.399], [-2.514, 3.56, 4.398], [1.252, 4.446, 4.399], [-3.779, 4.446, 4.4], [-1.252, 4.449, 4.404], [3.776, 4.45, 4.403], [-0.002, 0.005, 4.41], [-0.0, 3.551, 4.421], [2.524, 2.665, 5.651], [-2.528, 2.667, 5.649], [1.258, 1.777, 5.659], [-1.247, 5.341, 5.662], [-1.259, 1.784, 5.659], [1.248, 5.332, 5.66], [0.003, 6.232, 5.686], [0.002, 2.66, 5.697], [-2.517, 3.579, 6.877], [2.523, 3.578, 6.878], [3.776, 4.452, 6.923], [-1.259, 4.445, 6.924], [1.267, 4.447, 6.933], [-3.775, 4.445, 6.926], [-0.002, -0.0, 6.988], [0.004, 3.565, 6.988], [2.522, 2.709, 8.113], [-2.519, 2.708, 8.11], [-1.304, 5.348, 8.155], [-1.303, 1.796, 8.155], [1.302, 5.363, 8.156], [1.31, 1.8, 8.149], [-0.003, 6.122, 8.29], [0.005, 2.557, 8.285], [-2.495, 4.242, 9.476], [2.541, 4.247, 9.475], [-0.012, 6.457, 10.394], [-0.01, 2.896, 10.391], [1.256, 1.063, 11.397], [1.256, 4.624, 11.396], [-1.254, 1.062, 11.522], [-1.254, 4.621, 11.521], [-2.637, 2.832, 12.485], [2.399, 2.832, 12.485], [0.153, 1.086, 13.499], [0.153, 4.646, 13.499], [3.825, 2.87, 14.352], [-1.211, 2.87, 14.352], [1.296, 2.868, 14.712], [-3.739, 2.868, 14.712], [2.719, 4.649, 15.514], [-2.317, 4.649, 15.514], [-0.19, 6.426, 16.555], [-0.19, 2.865, 16.555], [1.234, 1.084, 17.338], [1.234, 4.645, 17.338], [-1.285, 1.086, 17.748], [-1.285, 4.647, 17.748], [2.328, 2.865, 18.53], [-2.707, 2.865, 18.53], [0.201, 1.085, 19.572], [0.201, 4.646, 19.572], [3.813, 2.864, 20.374], [-1.222, 2.864, 20.374], [1.306, 2.866, 20.733], [-3.73, 2.866, 20.733], [2.668, 4.641, 21.588], [-2.368, 4.641, 21.587]]}, "structure_relaxed_in_r2scan": {"lattice_angstrom": [[5.035, 3.561, 0.0], [-5.035, 3.561, 0.0], [-0.012, -3.56, 33.794]], "species": ["Ge", "Ge", "Ni", "Ni", "Ni", "Ni", "Ge", "Ge", "Ge", "Ge", "C", "C", "C", "C", "C", "C", "C", "C", "C", "C", "C", "C", "C", "C", "C", "C", "C", "C", "C", "C", "C", "C", "C", "C", "C", "C", "C", "C", "C", "C", "C", "C", "C", "C", "C", "C", "C", "C", "C", "C", "C", "C", "C", "C", "C", "C", "C", "C", "C", "C", "C", "C", "C", "C", "C", "C", "C", "C", "C", "C", "C", "C", "C", "C", "C", "C", "C", "C", "C", "C", "C", "C", "C", "C", "C", "C", "C", "C", "C", "C", "C", "C", "C", "C", "C", "C", "C", "C", "C", "C", "C", "C", "C", "C", "C", "C", "C", "C", "C", "C", "C", "C", "C", "C", "Ge", "Ge", "Ge", "Ge", "Ni", "Ni", "Ni", "Ni", "Ge", "Ge", "Ge", "Ge", "Ni", "Ni", "Ni", "Ni", "Ge", "Ge", "Ge", "Ge", "Ni", "Ni", "Ni", "Ni", "Ge", "Ge", "Ge", "Ge", "Ni", "Ni", "Ni", "Ni", "Ge", "Ge"], "cartesian_positions_angstrom": [[-0.12, 6.368, -11.264], [-0.12, 2.807, -11.264], [1.296, 4.604, -10.231], [1.296, 1.044, -10.231], [-1.229, 1.032, -10.138], [-1.229, 4.592, -10.138], [-2.514, 2.883, -9.094], [2.522, 2.883, -9.095], [0.031, 4.228, -8.194], [0.032, 0.667, -8.195], [-2.515, 2.551, -7.021], [2.521, 2.554, -7.022], [-1.206, 5.357, -6.897], [1.213, 1.786, -6.903], [1.212, 5.344, -6.899], [-1.205, 1.793, -6.897], [0.005, 2.705, -6.843], [0.007, 6.266, -6.843], [-2.52, 3.556, -5.729], [2.518, 3.556, -5.726], [3.782, 4.441, -5.667], [-1.257, 4.441, -5.669], [-3.779, 4.446, -5.666], [1.256, 4.443, -5.662], [-0.0, 3.575, -5.62], [0.003, 0.014, -5.619], [2.514, 2.666, -4.424], [-2.519, 2.668, -4.425], [-1.269, 1.779, -4.406], [1.262, 1.779, -4.406], [1.264, 5.34, -4.405], [-1.27, 5.338, -4.407], [-0.004, 2.666, -4.392], [-0.004, 6.225, -4.391], [-2.518, 3.561, -3.147], [1.259, 4.451, -3.147], [0.0, 0.0, -3.147], [-1.259, 4.451, -3.147], [0.0, 3.561, -3.147], [-1.259, 0.89, -3.147], [2.518, 3.561, -3.147], [1.259, 0.89, -3.147], [-1.259, 5.341, -1.888], [-2.518, 2.67, -1.888], [1.259, 1.78, -1.888], [0.0, 6.231, -1.888], [1.259, 5.341, -1.888], [0.0, 2.67, -1.888], [-1.259, 1.78, -1.888], [2.518, 2.67, -1.888], [0.0, 0.0, -0.629], [-1.259, 4.451, -0.629], [2.518, 3.561, -0.629], [1.259, 0.89, -0.629], [-2.518, 3.561, -0.629], [1.259, 4.451, -0.629], [0.0, 3.561, -0.629], [-1.259, 0.89, -0.629], [1.259, 1.78, 0.629], [0.0, 6.231, 0.629], [-1.259, 1.78, 0.629], [2.518, 2.67, 0.629], [-1.259, 5.341, 0.629], [-2.518, 2.67, 0.629], [1.259, 5.341, 0.629], [0.0, 2.67, 0.629], [2.518, 3.561, 1.888], [1.259, 0.89, 1.888], [0.0, 3.561, 1.888], [-1.259, 0.89, 1.888], [0.0, 0.0, 1.888], [-1.259, 4.451, 1.888], [-2.518, 3.561, 1.888], [1.259, 4.451, 1.888], [-1.259, 1.78, 3.147], [2.518, 2.67, 3.147], [1.259, 5.341, 3.147], [0.0, 2.67, 3.147], [1.259, 1.78, 3.147], [0.0, 6.231, 3.147], [-1.259, 5.341, 3.147], [-2.518, 2.67, 3.147], [2.516, 3.569, 4.393], [-2.519, 3.565, 4.396], [1.253, 4.455, 4.408], [-3.784, 4.449, 4.404], [-1.255, 4.45, 4.404], [3.781, 4.454, 4.406], [-0.003, 0.001, 4.415], [0.001, 3.563, 4.415], [2.52, 2.673, 5.641], [-2.522, 2.669, 5.644], [1.258, 1.785, 5.658], [-1.255, 5.342, 5.662], [-1.253, 1.79, 5.66], [1.246, 5.348, 5.665], [-0.006, 6.231, 5.688], [0.004, 2.667, 5.685], [-2.522, 3.578, 6.872], [2.518, 3.58, 6.872], [3.773, 4.449, 6.914], [-1.265, 4.442, 6.917], [1.262, 4.446, 6.924], [-3.777, 4.446, 6.918], [-0.003, 0.001, 6.986], [-0.001, 3.561, 6.981], [2.517, 2.71, 8.096], [-2.516, 2.71, 8.097], [-1.312, 5.349, 8.149], [-1.308, 1.79, 8.151], [1.307, 5.362, 8.152], [1.306, 1.798, 8.149], [-0.005, 6.117, 8.276], [-0.002, 2.56, 8.275], [-2.493, 4.233, 9.447], [2.543, 4.234, 9.447], [-0.001, 6.448, 10.349], [-0.0, 2.887, 10.348], [1.282, 1.035, 11.394], [1.283, 4.595, 11.394], [-1.228, 1.048, 11.482], [-1.229, 4.608, 11.483], [-2.644, 2.81, 12.522], [2.392, 2.81, 12.521], [0.184, 1.086, 13.496], [0.185, 4.646, 13.496], [3.849, 2.869, 14.34], [-1.187, 2.87, 14.34], [1.301, 2.866, 14.807], [-3.734, 2.866, 14.807], [2.79, 4.648, 15.493], [-2.246, 4.648, 15.493], [-0.231, 6.434, 16.586], [-0.231, 2.873, 16.586], [1.254, 1.095, 17.251], [1.254, 4.656, 17.251], [-1.264, 1.095, 17.803], [-1.264, 4.656, 17.803], [2.285, 2.873, 18.468], [-2.75, 2.873, 18.468], [0.271, 1.087, 19.561], [0.271, 4.647, 19.561], [3.818, 2.865, 20.245], [-1.218, 2.865, 20.245], [1.329, 2.869, 20.714], [-3.707, 2.869, 20.714], [2.701, 4.646, 21.554], [-2.334, 4.646, 21.554]]}}, {"contact_face": "(101)", "contact_strains_percent": [3.2, -4.0], "area_angstrom2": 53.8, "formula": "C156Ge32Ni32", "electron_barrier_eV": 4.21, "hole_barrier_eV": 1.08, "interface_energy_J_per_m2": 4.07, "k_mesh": [4, 4, 1], "largest_force_eV_per_angstrom": 0.226, "relaxation_settled": true, "thickest_mixed_layer_angstrom": 0.0, "contact_atoms": 64, "contact_atoms_over_3.6_angstrom_from_the_semiconductors": 44, "structure_from_the_learned_potential": {"lattice_angstrom": [[0.0, 7.121, 0.0], [-7.553, 0.0, 0.0], [-1.016, 2.289, 32.541]], "species": ["Ge", "Ni", "Ni", "Ge", "Ni", "Ni", "Ni", "Ge", "Ni", "Ge", "Ge", "Ge", "Ni", "Ni", "Ge", "Ge", "C", "C", "C", "C", "C", "C", "C", "C", "C", "C", "C", "C", "C", "C", "C", "C", "C", "C", "C", "C", "C", "C", "C", "C", "C", "C", "C", "C", "C", "C", "C", "C", "C", "C", "C", "C", "C", "C", "C", "C", "C", "C", "C", "C", "C", "C", "C", "C", "C", "C", "C", "C", "C", "C", "C", "C", "C", "C", "C", "C", "C", "C", "C", "C", "C", "C", "C", "C", "C", "C", "C", "C", "C", "C", "C", "C", "C", "C", "C", "C", "C", "C", "C", "C", "C", "C", "C", "C", "C", "C", "C", "C", "C", "C", "C", "C", "C", "C", "C", "C", "C", "C", "C", "C", "C", "C", "C", "C", "C", "C", "C", "C", "C", "C", "C", "C", "C", "C", "C", "C", "C", "C", "C", "C", "C", "C", "C", "C", "C", "C", "C", "C", "C", "C", "C", "C", "C", "C", "C", "C", "C", "C", "C", "C", "C", "C", "C", "C", "C", "C", "C", "C", "C", "C", "C", "C", "Ge", "Ge", "Ni", "Ni", "Ge", "Ge", "Ni", "Ge", "Ge", "Ni", "Ni", "Ni", "Ge", "Ni", "Ni", "Ge", "Ni", "Ni", "Ni", "Ni", "Ge", "Ge", "Ge", "Ge", "Ge", "Ge", "Ge", "Ge", "Ni", "Ni", "Ni", "Ni", "Ni", "Ni", "Ni", "Ni", "Ge", "Ge", "Ge", "Ge", "Ge", "Ge", "Ge", "Ge", "Ni", "Ni", "Ni", "Ni"], "cartesian_positions_angstrom": [[-5.272, 3.756, -12.433], [-0.206, 3.734, -12.253], [-0.188, 0.167, -12.253], [-5.291, 0.194, -12.388], [-3.761, 2.0, -12.188], [-3.762, 5.573, -12.185], [-6.279, 1.988, -11.395], [-2.391, 3.803, -11.3], [-6.282, 5.509, -11.391], [-2.378, 0.244, -11.299], [-0.344, 6.218, -10.005], [-0.344, 2.666, -10.005], [-2.53, 2.048, -9.621], [-2.532, 5.606, -9.623], [-5.042, 5.658, -9.547], [-5.046, 2.099, -9.545], [-7.554, 0.107, -8.272], [-7.548, 3.666, -8.269], [-2.524, -0.003, -8.192], [-2.522, 3.564, -8.188], [-6.238, 0.884, -8.181], [-1.305, 0.89, -8.174], [-6.233, 4.444, -8.177], [-1.298, 4.453, -8.178], [-3.775, 0.842, -8.155], [-3.772, 4.409, -8.157], [-5.031, 7.105, -8.144], [-5.024, 3.545, -8.138], [-7.55, 6.242, -6.979], [-0.002, 2.69, -6.97], [-1.269, 5.365, -6.954], [-1.262, 1.798, -6.948], [-6.294, 1.786, -6.94], [-6.279, 5.353, -6.942], [-2.516, 2.663, -6.915], [-2.529, 6.222, -6.917], [-3.769, 1.776, -6.915], [-3.776, 5.33, -6.91], [-5.03, 2.654, -6.896], [-5.021, 6.226, -6.894], [-7.556, 0.004, -5.692], [-7.554, 3.569, -5.683], [-1.257, 4.457, -5.677], [-6.299, 0.89, -5.668], [-1.259, 0.892, -5.671], [-2.515, 7.114, -5.659], [-6.297, 4.451, -5.674], [-2.514, 3.559, -5.66], [-5.031, 3.559, -5.658], [-5.032, 7.121, -5.651], [-3.769, 0.883, -5.661], [-3.77, 4.446, -5.649], [0.006, 6.234, -4.417], [-7.549, 2.67, -4.415], [-1.248, 5.341, -4.41], [-1.255, 1.782, -4.409], [-6.291, 1.779, -4.408], [-6.297, 5.336, -4.411], [-3.778, 1.774, -4.405], [-5.033, 2.674, -4.402], [-2.511, 6.222, -4.401], [-2.518, 2.667, -4.402], [-5.042, 6.231, -4.4], [-3.779, 5.344, -4.398], [0.0, 0.0, -3.147], [-1.259, 4.451, -3.147], [0.0, 3.561, -3.147], [-1.259, 0.89, -3.147], [-5.036, 0.0, -3.147], [-6.294, 4.451, -3.147], [-5.036, 3.561, -3.147], [-6.294, 0.89, -3.147], [-2.518, 0.0, -3.147], [-3.777, 4.451, -3.147], [-2.518, 3.561, -3.147], [-3.777, 0.89, -3.147], [-6.294, 1.78, -1.888], [0.0, 6.231, -1.888], [-6.294, 5.341, -1.888], [0.0, 2.67, -1.888], [-3.777, 1.78, -1.888], [-5.036, 6.231, -1.888], [-3.777, 5.341, -1.888], [-5.036, 2.67, -1.888], [-1.259, 1.78, -1.888], [-2.518, 6.231, -1.888], [-1.259, 5.341, -1.888], [-2.518, 2.67, -1.888], [-5.036, 3.561, -0.629], [-6.294, 0.89, -0.629], [-5.036, 0.0, -0.629], [-6.294, 4.451, -0.629], [-2.518, 3.561, -0.629], [-3.777, 0.89, -0.629], [-2.518, 0.0, -0.629], [-3.777, 4.451, -0.629], [0.0, 3.561, -0.629], [-1.259, 0.89, -0.629], [0.0, 0.0, -0.629], [-1.259, 4.451, -0.629], [-3.777, 5.341, 0.629], [-5.036, 2.67, 0.629], [-3.777, 1.78, 0.629], [-5.036, 6.231, 0.629], [-1.259, 5.341, 0.629], [-2.518, 2.67, 0.629], [-1.259, 1.78, 0.629], [-2.518, 6.231, 0.629], [-6.294, 5.341, 0.629], [-7.553, 2.67, 0.629], [-6.294, 1.78, 0.629], [-7.553, 6.231, 0.629], [-2.518, 0.0, 1.888], [-3.777, 4.451, 1.888], [-2.518, 3.561, 1.888], [-3.777, 0.89, 1.888], [0.0, 0.0, 1.888], [-1.259, 4.451, 1.888], [0.0, 3.561, 1.888], [-1.259, 0.89, 1.888], [-5.036, 0.0, 1.888], [-6.294, 4.451, 1.888], [-5.036, 3.561, 1.888], [-6.294, 0.89, 1.888], [-1.259, 1.78, 3.147], [-2.518, 6.231, 3.147], [-1.259, 5.341, 3.147], [-2.518, 2.67, 3.147], [-6.294, 1.78, 3.147], [-7.553, 6.231, 3.147], [-6.294, 5.341, 3.147], [-7.553, 2.67, 3.147], [-3.777, 1.78, 3.147], [-5.036, 6.231, 3.147], [-3.777, 5.341, 3.147], [-5.036, 2.67, 3.147], [-2.517, 0.006, 4.397], [-1.259, 4.452, 4.393], [-3.786, 4.446, 4.401], [-2.523, 3.572, 4.395], [-7.551, 3.556, 4.41], [-1.257, 0.895, 4.396], [-7.551, -0.007, 4.412], [-5.035, 0.0, 4.412], [-3.773, 0.891, 4.405], [-5.048, 3.555, 4.416], [-6.296, 0.881, 4.419], [-6.3, 4.446, 4.422], [-1.266, 5.354, 5.63], [-1.264, 1.797, 5.634], [-2.526, 6.233, 5.653], [-3.775, 5.343, 5.652], [-2.525, 2.676, 5.65], [-3.774, 1.789, 5.656], [-0.003, 6.217, 5.679], [-7.556, 2.661, 5.678], [-5.023, 6.209, 5.687], [-5.026, 2.65, 5.695], [-6.291, 1.766, 5.707], [-6.289, 5.325, 5.713], [-1.263, 4.467, 6.871], [-1.26, 0.908, 6.875], [-2.515, 0.049, 6.892], [-2.517, 3.606, 6.893], [-4.987, 3.562, 6.917], [-4.995, -0.0, 6.911], [-0.055, 0.004, 6.912], [-0.055, 3.567, 6.913], [-3.767, 4.451, 6.928], [-3.772, 0.887, 6.925], [-6.293, 4.344, 7.01], [-6.297, 0.789, 7.008], [-1.24, 5.917, 8.274], [-1.242, 2.358, 8.275], [-3.769, 2.399, 8.364], [-3.772, 5.962, 8.364], [-5.954, 1.774, 8.753], [-5.954, 5.331, 8.754], [-7.574, 2.48, 10.135], [-3.914, 0.639, 10.048], [-3.908, 4.201, 10.048], [-7.577, 6.02, 10.137], [-2.536, 2.432, 10.94], [-2.536, 5.999, 10.941], [-1.011, 0.684, 11.144], [-6.106, 0.709, 10.996], [-6.097, 4.269, 10.996], [-1.021, 4.244, 11.168], [-0.369, 6.041, 12.605], [-0.369, 2.468, 12.604], [-4.017, 4.262, 12.459], [-4.02, 0.7, 12.457], [-5.6, 6.046, 12.457], [-5.599, 2.484, 12.457], [-2.672, 6.037, 13.34], [-2.673, 2.472, 13.34], [-0.541, 4.255, 14.162], [-0.541, 0.695, 14.167], [-5.084, 4.256, 14.75], [-5.085, 0.692, 14.749], [-6.615, 6.034, 14.801], [-6.613, 2.476, 14.794], [-2.817, 4.255, 14.945], [-2.819, 0.696, 14.949], [-4.502, 6.036, 16.345], [-4.499, 2.473, 16.337], [-0.704, 4.257, 16.489], [-0.705, 0.692, 16.492], [-2.236, 6.034, 16.537], [-2.233, 2.475, 16.539], [-6.777, 6.035, 17.13], [-6.776, 2.474, 17.119], [-4.647, 4.25, 17.95], [-4.647, 0.698, 17.952], [-1.718, 4.242, 18.829], [-1.721, 0.683, 18.824], [-3.301, 6.027, 18.829], [-3.296, 2.469, 18.832], [-6.95, 4.244, 18.683], [-6.952, 0.707, 18.685]]}, "structure_relaxed_in_r2scan": {"lattice_angstrom": [[0.0, 7.121, 0.0], [-7.553, 0.0, 0.0], [-0.983, 2.285, 32.489]], "species": ["Ge", "Ni", "Ni", "Ge", "Ni", "Ni", "Ni", "Ge", "Ni", "Ge", "Ge", "Ge", "Ni", "Ni", "Ge", "Ge", "C", "C", "C", "C", "C", "C", "C", "C", "C", "C", "C", "C", "C", "C", "C", "C", "C", "C", "C", "C", "C", "C", "C", "C", "C", "C", "C", "C", "C", "C", "C", "C", "C", "C", "C", "C", "C", "C", "C", "C", "C", "C", "C", "C", "C", "C", "C", "C", "C", "C", "C", "C", "C", "C", "C", "C", "C", "C", "C", "C", "C", "C", "C", "C", "C", "C", "C", "C", "C", "C", "C", "C", "C", "C", "C", "C", "C", "C", "C", "C", "C", "C", "C", "C", "C", "C", "C", "C", "C", "C", "C", "C", "C", "C", "C", "C", "C", "C", "C", "C", "C", "C", "C", "C", "C", "C", "C", "C", "C", "C", "C", "C", "C", "C", "C", "C", "C", "C", "C", "C", "C", "C", "C", "C", "C", "C", "C", "C", "C", "C", "C", "C", "C", "C", "C", "C", "C", "C", "C", "C", "C", "C", "C", "C", "C", "C", "C", "C", "C", "C", "C", "C", "C", "C", "C", "C", "Ge", "Ge", "Ni", "Ni", "Ge", "Ge", "Ni", "Ge", "Ge", "Ni", "Ni", "Ni", "Ge", "Ni", "Ni", "Ge", "Ni", "Ni", "Ni", "Ni", "Ge", "Ge", "Ge", "Ge", "Ge", "Ge", "Ge", "Ge", "Ni", "Ni", "Ni", "Ni", "Ni", "Ni", "Ni", "Ni", "Ge", "Ge", "Ge", "Ge", "Ge", "Ge", "Ge", "Ge", "Ni", "Ni", "Ni", "Ni"], "cartesian_positions_angstrom": [[-5.293, 3.755, -12.373], [-0.203, 3.767, -12.21], [-0.198, 0.201, -12.212], [-5.297, 0.194, -12.357], [-3.777, 2.003, -12.16], [-3.778, 5.567, -12.158], [-6.289, 1.98, -11.373], [-2.402, 3.8, -11.27], [-6.289, 5.529, -11.369], [-2.398, 0.24, -11.269], [-0.373, 6.19, -9.991], [-0.372, 2.632, -9.991], [-2.571, 2.016, -9.599], [-2.574, 5.577, -9.599], [-5.096, 5.663, -9.503], [-5.098, 2.104, -9.504], [-7.56, 0.094, -8.267], [-7.57, 3.656, -8.266], [-2.526, -0.001, -8.172], [-2.527, 3.558, -8.174], [-6.246, 0.886, -8.173], [-1.303, 0.885, -8.178], [-6.253, 4.442, -8.174], [-1.31, 4.45, -8.176], [-3.779, 0.845, -8.158], [-3.779, 4.404, -8.158], [-5.034, 7.102, -8.13], [-5.037, 3.543, -8.128], [-7.562, 6.245, -6.97], [-0.001, 2.685, -6.976], [-1.274, 5.358, -6.95], [-1.267, 1.798, -6.955], [-6.292, 1.788, -6.931], [-6.299, 5.346, -6.933], [-2.524, 2.653, -6.917], [-2.53, 6.216, -6.914], [-3.775, 1.769, -6.907], [-3.78, 5.33, -6.908], [-5.031, 2.659, -6.888], [-5.038, 6.217, -6.89], [-7.558, 0.005, -5.684], [-7.558, 3.562, -5.688], [-1.258, 4.449, -5.674], [-6.304, 0.892, -5.668], [-1.258, 0.892, -5.677], [-2.516, 7.121, -5.659], [-6.305, 4.451, -5.667], [-2.518, 3.558, -5.661], [-5.04, 3.557, -5.648], [-5.039, 7.118, -5.653], [-3.776, 0.88, -5.654], [-3.777, 4.44, -5.654], [-0.003, 6.229, -4.414], [-7.557, 2.67, -4.414], [-1.26, 5.341, -4.412], [-1.26, 1.781, -4.412], [-6.302, 1.778, -4.408], [-6.299, 5.339, -4.407], [-3.778, 1.78, -4.403], [-5.042, 2.668, -4.396], [-2.519, 6.226, -4.402], [-2.518, 2.667, -4.402], [-5.042, 6.232, -4.4], [-3.781, 5.341, -4.403], [0.0, 0.0, -3.147], [-1.259, 4.451, -3.147], [0.0, 3.561, -3.147], [-1.259, 0.89, -3.147], [-5.036, 0.0, -3.147], [-6.294, 4.451, -3.147], [-5.036, 3.561, -3.147], [-6.294, 0.89, -3.147], [-2.518, 0.0, -3.147], [-3.777, 4.451, -3.147], [-2.518, 3.561, -3.147], [-3.777, 0.89, -3.147], [-6.294, 1.78, -1.888], [0.0, 6.231, -1.888], [-6.294, 5.341, -1.888], [0.0, 2.67, -1.888], [-3.777, 1.78, -1.888], [-5.036, 6.231, -1.888], [-3.777, 5.341, -1.888], [-5.036, 2.67, -1.888], [-1.259, 1.78, -1.888], [-2.518, 6.231, -1.888], [-1.259, 5.341, -1.888], [-2.518, 2.67, -1.888], [-5.036, 3.561, -0.629], [-6.294, 0.89, -0.629], [-5.036, 0.0, -0.629], [-6.294, 4.451, -0.629], [-2.518, 3.561, -0.629], [-3.777, 0.89, -0.629], [-2.518, 0.0, -0.629], [-3.777, 4.451, -0.629], [0.0, 3.561, -0.629], [-1.259, 0.89, -0.629], [0.0, 0.0, -0.629], [-1.259, 4.451, -0.629], [-3.777, 5.341, 0.629], [-5.036, 2.67, 0.629], [-3.777, 1.78, 0.629], [-5.036, 6.231, 0.629], [-1.259, 5.341, 0.629], [-2.518, 2.67, 0.629], [-1.259, 1.78, 0.629], [-2.518, 6.231, 0.629], [-6.294, 5.341, 0.629], [-7.553, 2.67, 0.629], [-6.294, 1.78, 0.629], [-7.553, 6.231, 0.629], [-2.518, 0.0, 1.888], [-3.777, 4.451, 1.888], [-2.518, 3.561, 1.888], [-3.777, 0.89, 1.888], [0.0, 0.0, 1.888], [-1.259, 4.451, 1.888], [0.0, 3.561, 1.888], [-1.259, 0.89, 1.888], [-5.036, 0.0, 1.888], [-6.294, 4.451, 1.888], [-5.036, 3.561, 1.888], [-6.294, 0.89, 1.888], [-1.259, 1.78, 3.147], [-2.518, 6.231, 3.147], [-1.259, 5.341, 3.147], [-2.518, 2.67, 3.147], [-6.294, 1.78, 3.147], [-7.553, 6.231, 3.147], [-6.294, 5.341, 3.147], [-7.553, 2.67, 3.147], [-3.777, 1.78, 3.147], [-5.036, 6.231, 3.147], [-3.777, 5.341, 3.147], [-5.036, 2.67, 3.147], [-2.52, 0.006, 4.399], [-1.253, 4.454, 4.395], [-3.774, 4.447, 4.405], [-2.514, 3.57, 4.397], [-7.542, 3.559, 4.408], [-1.259, 0.891, 4.394], [-7.548, -0.004, 4.41], [-5.037, -0.0, 4.414], [-3.776, 0.887, 4.406], [-5.035, 3.558, 4.416], [-6.294, 0.884, 4.424], [-6.289, 4.446, 4.424], [-1.265, 5.352, 5.633], [-1.262, 1.791, 5.631], [-2.52, 6.244, 5.657], [-3.77, 5.359, 5.657], [-2.519, 2.681, 5.652], [-3.769, 1.794, 5.66], [-0.001, 6.222, 5.675], [-7.555, 2.665, 5.674], [-5.029, 6.215, 5.693], [-5.025, 2.65, 5.694], [-6.292, 1.764, 5.713], [-6.292, 5.323, 5.714], [-1.264, 4.472, 6.874], [-1.256, 0.911, 6.872], [-2.514, 0.049, 6.907], [-2.522, 3.61, 6.901], [-4.994, 3.567, 6.916], [-4.988, 0.006, 6.916], [-0.049, -0.001, 6.92], [-0.055, 3.565, 6.917], [-3.773, 4.456, 6.916], [-3.767, 0.893, 6.919], [-6.293, 4.353, 7.01], [-6.288, 0.789, 7.006], [-1.193, 5.91, 8.248], [-1.196, 2.351, 8.246], [-3.731, 2.436, 8.344], [-3.729, 5.996, 8.345], [-5.931, 1.816, 8.736], [-5.929, 5.378, 8.738], [-7.57, 2.466, 10.121], [-3.901, 0.645, 10.019], [-3.899, 4.206, 10.02], [-7.569, 6.021, 10.124], [-2.53, 2.435, 10.917], [-2.53, 5.997, 10.918], [-1.01, 0.684, 11.107], [-6.103, 0.676, 10.951], [-6.1, 4.234, 10.951], [-1.012, 4.244, 11.115], [-0.354, 6.045, 12.583], [-0.353, 2.48, 12.583], [-4.013, 4.258, 12.419], [-4.014, 0.696, 12.418], [-5.594, 6.026, 12.41], [-5.593, 2.465, 12.412], [-2.652, 6.032, 13.307], [-2.651, 2.47, 13.306], [-0.562, 4.258, 14.119], [-0.563, 0.697, 14.121], [-5.087, 4.256, 14.696], [-5.088, 0.694, 14.696], [-6.614, 6.041, 14.8], [-6.613, 2.481, 14.798], [-2.828, 4.252, 14.931], [-2.829, 0.692, 14.932], [-4.472, 6.033, 16.309], [-4.471, 2.472, 16.307], [-0.687, 4.244, 16.439], [-0.687, 0.682, 16.44], [-2.213, 6.028, 16.541], [-2.212, 2.469, 16.542], [-6.737, 6.027, 17.12], [-6.736, 2.466, 17.116], [-4.647, 4.252, 17.933], [-4.648, 0.694, 17.934], [-1.705, 4.259, 18.825], [-1.707, 0.698, 18.82], [-3.286, 6.027, 18.822], [-3.284, 2.467, 18.823], [-6.946, 4.238, 18.656], [-6.948, 0.685, 18.657]]}}], "notes_on_the_results": {"notes": ["the chemical potentials given are in the middle of the range that the two crystals allow; the search could add or remove atoms at those, as if from a reservoir, and the interface energy includes what that gained; had the two crystals been their only source, with pure elements left over, the same cells would give about 4.1 J/m², or less if those elements reacted in turn"]}, "run_times": ["structure search with the learned potential PET-MAD, 4 runs (148 to 222 atoms): 747 to 1,230 s each on 16 vCPUs (AMD EPYC, Intel Xeon).", "r²SCAN relaxation in our DFT code, 3 runs (148 to 220 atoms): 191 to 373 s each on 16 vCPUs (AMD EPYC).", "r²SCAN single point in our DFT code (156 atoms): 282 s on 16 vCPUs (AMD EPYC).", "r²SCAN single point in our DFT code, 2 runs (148 to 220 atoms): 178 to 239 s each on 16 vCPUs (AMD EPYC)."]}